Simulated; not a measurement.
{"material": "amorphous SiO₂/largely crystalline HfO₂ with an oxide layer of 75% Ce and 25% Gd", "family": "dipole layers between amorphous silica and largely crystalline hafnia", "design": {"dopant": "Ce", "codopant": "Gd", "share": 25}, "added_cations_1e14_per_cm2": {"Ce": 5.44, "Gd": 1.81}, "method": "Learned potentials made this structure. NEP89 quenched the two films, and PET-MAD relaxed them, and then, with every mass set to 25 u, melted the middle of the stack at 5000 K, held it at 3200 K for 4.5 ps, cooled it to 1400 K in 9 ps and then to 100 K, and relaxed it. r²SCAN in VASP at 420 eV (PAW, Γ point, dipole correction) then relaxed it for up to 12 steps, towards 0.12 eV/Å. Atoms tagged 0 stayed where the potentials put them, and those tagged 2 moved as one body. A threshold shift is the vacuum step of a blank, which is the same stack with a layer of HfO₂, less this stack's. The learned potential is poor for open 4f shells, so it melted Y in place of Gd, and only the DFT relaxation tells the two apart. There Gd is trivalent, with its 4f electrons held in the core, so their levels are left out of the gap. Our DFT code has no PAW file of Eu, Gd or Yb with 4f in the core, so VASP calculated these cells. The undoped ones are our DFT code's.", "check_against_measurements": "This method missed its check: for six elements, differences between mean shifts were 0.32 V off, where 0.25 was allowed and predicting no change gives 0.44. That supports a large change's direction, and not its size. The other quantities are unchecked. No measured shift was compared for Ce. Measured with Gd alone, in other stacks: about −0.35 V from a cap of unknown dose, though +0.11 V without the gate's silicon overlayer (Caraveo-Frescas et al., Applied Physics Letters, 2012).", "limits": "There is no silicon channel, gate metal or fixed charge, and the layer was put at the interface by hand. The potentials have no explicit long-range electrostatics. PET-MAD's energies favour large dipoles more than r²SCAN's do, so it probably exaggerates differences between layers. The slab's free faces can set its gap. The melt's height is fixed by an assumed volume for each oxide, which the added thickness mostly repeats.", "note": "This is one small glass. Its step scatters from glass to glass by 0.6 to 1.2 V, depending on the layer, so only the mean of many is a prediction. A state's shares are of its weight inside VASP's PAW spheres, and another division would give other shares.", "zero_of_the_shifts": "The blank only adds HfO₂ to HfO₂, which should shift nothing, yet its vacuum step lies 0.26 ± 0.05 V from that of the stack with no layer, for an unknown cause. So the zero of these shifts is unsure by about that much, and those from the blank were mostly more negative than the measured ones.", "threshold_shift_of_all_cells_V": {"mean": -0.508, "standard_error": 0.065, "cells": 121, "mean_from_the_stack_with_no_layer": -0.233}, "r2SCAN": {"vacuum_step_hafnia_less_silica_eV": -1.159, "slab_gap_eV": 1.583, "highest_filled_state_shares": {"O": 0.95, "Si": 0.0, "Hf": 0.05, "Ce": 0.0, "Gd": 0.0}, "lowest_empty_state_shares": {"O": 0.01, "Si": 0.0, "Hf": 0.0, "Ce": 0.99, "Gd": 0.0}, "threshold_shift_V": -0.765, "largest_force_left_eV_per_angstrom": 0.366, "dopants": {"Ce": {"effective_coordination_number": 4.5, "oxygen_bond_angstrom": 2.182, "share_of_its_oxygens_on_Si": 0.55, "share_of_its_oxygens_on_Hf": 0.25}, "Gd": {"effective_coordination_number": 5.43, "oxygen_bond_angstrom": 2.294, "share_of_its_oxygens_on_Si": 0.45, "share_of_its_oxygens_on_Hf": 0.55}}, "Si_O_Si_bridges": 41, "oxygens_on_one_Si": 14, "O_O_bonds": 0}, "structure_from_the_learned_potentials": {"cell_angstrom": [10.5, 10.5, 30.0], "elements": "O O O O O Si O Si O O O O Si O Si O Si O Si O O O O Si O Si Si Si O Si O O O Si O Si Si O Si Si O O Si O O Si O Si O O O O O O O Si Si O O O O Si O O O O O O Si O O Si O O O O Hf O Hf Hf Hf Hf O O O O O O O Hf O O O O O O Hf O Hf Hf O O O O O O Hf O O O O Hf O Hf O O O Hf O Hf O O O O Hf O O O O O Hf Hf Hf O O Hf Hf O O Hf O Hf Hf Hf O O O O O O Ce O Gd O Ce O Ce O O O Gd O Ce Ce Ce O O", "tags": "11101000101010011001111111101001000111111101001000110011101000000100001011211122222121222121112122121111212211212121222222112212221211111211211211111111111111111111111", "positions_angstrom": [[4.646, 1.48, 10.625], [2.447, 7.461, 9.837], [5.194, 9.339, 10.348], [7.817, 4.798, 8.237], [9.55, 1.296, 12.18], [1.522, 1.25, 6.487], [5.402, 3.393, 7.98], [4.64, 0.647, 6.618], [8.172, 8.097, 15.869], [2.52, 8.545, 5.667], [5.388, 1.35, 13.115], [1.077, 5.396, 6.967], [4.512, 0.19, 9.68], [9.558, 6.74, 8.199], [8.636, 4.002, 7.081], [9.402, 1.079, 9.571], [3.074, 6.18, 10.609], [3.071, 0.876, 6.373], [10.462, 2.067, 8.84], [4.122, 7.005, 11.587], [7.82, 6.935, 10.06], [5.876, 3.561, 11.797], [7.464, 5.589, 19.172], [0.456, 4.357, 10.826], [8.222, 3.345, 13.289], [8.015, 7.988, 11.323], [7.775, 6.568, 16.309], [1.106, 8.886, 6.384], [0.082, 3.822, 12.287], [4.436, 5.568, 5.985], [0.708, 10.421, 5.924], [0.731, 3.033, 9.919], [4.964, 9.688, 5.984], [10.241, 6.297, 6.779], [1.336, 2.779, 5.881], [6.802, 2.738, 16.902], [4.962, 10.495, 13.921], [7.178, 1.312, 11.07], [5.81, 1.969, 11.668], [8.652, 0.662, 10.97], [1.732, 5.359, 11.057], [9.631, 5.065, 10.192], [2.011, 4.146, 6.513], [8.464, 9.533, 10.974], [1.316, 8.785, 8.011], [4.153, 4.334, 8.465], [0.038, 2.454, 14.4], [5.995, 3.208, 6.456], [0.04, 7.7, 6.001], [4.352, 5.691, 7.606], [3.967, 4.961, 9.942], [9.04, 7.426, 12.417], [7.597, 3.036, 6.35], [9.241, 5.176, 6.112], [2.949, 10.198, 9.607], [9.68, 2.711, 13.042], [5.019, 8.386, 11.694], [9.753, 3.099, 7.822], [4.455, 9.346, 12.87], [5.626, 4.54, 5.591], [3.855, 8.33, 7.906], [4.02, 8.399, 6.276], [4.667, 7.1, 5.54], [5.421, 1.825, 5.852], [1.115, 1.322, 8.032], [9.143, 10.283, 14.784], [2.792, 3.655, 7.867], [5.012, 0.698, 8.202], [2.661, 8.774, 8.928], [3.067, 4.83, 5.472], [6.531, 7.89, 12.035], [8.626, 5.834, 9.167], [3.949, 0.166, 18.861], [5.641, 2.942, 20.644], [2.222, 1.955, 24.527], [2.26, 5.482, 20.797], [3.98, 9.335, 20.411], [9.086, 6.092, 17.18], [7.472, 8.352, 24.1], [2.22, 5.766, 23.005], [0.472, 8.354, 24.103], [0.472, 3.102, 24.102], [7.472, 6.879, 22.712], [9.207, 0.235, 20.853], [0.471, 9.604, 22.518], [0.385, 6.603, 14.82], [0.472, 1.631, 22.713], [5.723, 7.207, 24.526], [0.472, 4.354, 22.52], [5.788, 6.784, 19.13], [9.22, 9.646, 24.474], [2.324, 0.241, 20.882], [2.284, 8.184, 20.649], [4.069, 5.486, 18.781], [9.221, 1.955, 24.526], [0.417, 2.62, 18.676], [3.972, 8.352, 24.103], [7.471, 1.63, 22.712], [5.58, 1.472, 19.219], [5.721, 5.766, 23.004], [7.553, 8.084, 18.774], [9.371, 0.129, 17.39], [5.619, 5.496, 20.849], [0.487, 7.871, 18.906], [2.221, 7.206, 24.529], [2.723, 4.217, 16.008], [5.721, 0.517, 23.002], [9.222, 7.205, 24.528], [5.666, 0.221, 20.868], [5.747, 8.21, 20.596], [3.97, 4.352, 22.521], [0.505, 9.222, 20.478], [7.471, 9.603, 22.516], [2.276, 6.764, 19.122], [3.97, 9.602, 22.519], [5.753, 3.715, 16.148], [2.219, 9.647, 24.477], [2.221, 0.517, 23.003], [0.472, 6.88, 22.713], [9.222, 0.518, 23.001], [5.722, 1.956, 24.527], [5.721, 4.398, 24.478], [7.386, 0.38, 18.986], [9.361, 5.481, 20.835], [7.472, 3.102, 24.103], [3.972, 1.63, 22.713], [0.598, 5.345, 18.771], [3.971, 6.879, 22.716], [7.469, 4.353, 22.519], [2.219, 4.397, 24.479], [7.37, 4.087, 20.413], [9.222, 5.766, 23.004], [7.477, 9.36, 20.399], [4.169, 8.007, 15.571], [9.08, 2.96, 20.384], [2.192, 1.456, 19.151], [3.933, 4.142, 20.339], [9.221, 4.396, 24.476], [5.002, 5.511, 14.065], [9.34, 1.299, 19.131], [5.722, 9.648, 24.476], [0.426, 4.049, 20.314], [9.23, 6.757, 19.192], [3.972, 3.102, 24.104], [9.199, 8.218, 20.69], [6.281, 6.531, 17.021], [2.182, 2.974, 20.549], [1.12, 9.458, 15.398], [7.014, 3.021, 18.525], [7.78, 5.74, 14.923], [7.516, 10.183, 16.376], [3.908, 2.708, 18.671], [3.84, 2.315, 16.259], [6.278, 10.012, 14.721], [4.282, 5.797, 16.003], [2.252, 6.786, 17.029], [2.921, 9.162, 16.515], [3.825, 0.404, 15.009], [5.793, 1.368, 17.067], [3.979, 8.03, 18.722], [0.752, 5.296, 16.456], [8.16, 2.15, 16.312], [9.894, 8.214, 14.307], [0.138, 0.956, 15.86], [6.786, 4.912, 13.22], [2.149, 1.104, 17.042], [0.567, 0.161, 19.127]]}, "structure_after_r2SCAN": {"cell_angstrom": [10.5, 10.5, 30.0], "elements": "O O O O O Si O Si O O O O Si O Si O Si O Si O O O O Si O Si Si Si O Si O O O Si O Si Si O Si Si O O Si O O Si O Si O O O O O O O Si Si O O O O Si O O O O O O Si O O Si O O O O Hf O Hf Hf Hf Hf O O O O O O O Hf O O O O O O Hf O Hf Hf O O O O O O Hf O O O O Hf O Hf O O O Hf O Hf O O O O Hf O O O O O Hf Hf Hf O O Hf Hf O O Hf O Hf Hf Hf O O O O O O Ce O Gd O Ce O Ce O O O Gd O Ce Ce Ce O O", "tags": "11101000101010011001111111101001000111111101001000110011101000000100001011211122222121222121112122121111212211212121222222112212221211111211211211111111111111111111111", "positions_angstrom": [[4.707, 1.344, 10.685], [2.481, 7.475, 9.87], [5.228, 9.227, 10.208], [7.817, 4.798, 8.237], [9.627, 1.246, 12.292], [1.522, 1.25, 6.487], [5.402, 3.393, 7.98], [4.64, 0.647, 6.618], [8.283, 7.801, 16.149], [2.52, 8.545, 5.667], [5.369, 1.153, 13.197], [1.077, 5.396, 6.967], [4.539, 0.133, 9.662], [9.558, 6.74, 8.199], [8.636, 4.002, 7.081], [9.418, 1.106, 9.644], [3.061, 6.144, 10.598], [3.071, 0.876, 6.373], [10.462, 2.067, 8.84], [4.212, 6.88, 11.526], [7.799, 6.942, 10.025], [5.875, 3.41, 11.839], [7.584, 4.652, 18.978], [0.441, 4.333, 10.85], [8.282, 3.352, 13.259], [8.059, 7.954, 11.316], [7.827, 6.224, 16.303], [1.106, 8.886, 6.384], [0.152, 3.747, 12.315], [4.436, 5.568, 5.985], [0.708, 10.421, 5.924], [0.734, 3.054, 9.897], [4.964, 9.688, 5.984], [10.241, 6.297, 6.779], [1.336, 2.779, 5.881], [6.772, 2.155, 16.829], [4.923, 10.2, 13.833], [7.228, 1.182, 11.224], [5.829, 1.811, 11.773], [8.728, 0.618, 11.06], [1.697, 5.371, 11.044], [9.598, 5.048, 10.229], [2.011, 4.146, 6.513], [8.592, 9.478, 11.027], [1.316, 8.785, 8.011], [4.153, 4.334, 8.465], [0.036, 2.425, 14.556], [5.995, 3.208, 6.456], [0.04, 7.7, 6.001], [4.352, 5.691, 7.606], [3.933, 4.91, 9.944], [9.032, 7.216, 12.355], [7.597, 3.036, 6.35], [9.241, 5.176, 6.112], [2.96, 10.191, 9.612], [9.744, 2.684, 13.143], [5.05, 8.296, 11.56], [9.753, 3.099, 7.822], [4.334, 9.242, 12.65], [5.626, 4.54, 5.591], [3.855, 8.33, 7.906], [4.02, 8.399, 6.276], [4.667, 7.1, 5.54], [5.421, 1.825, 5.852], [1.115, 1.322, 8.032], [9.351, 9.729, 14.516], [2.792, 3.655, 7.867], [5.012, 0.698, 8.202], [2.661, 8.774, 8.928], [3.067, 4.83, 5.472], [6.56, 7.891, 11.998], [8.626, 5.834, 9.167], [4.065, -0.731, 18.707], [5.818, 2.049, 20.449], [2.364, 1.012, 24.39], [2.358, 4.569, 20.666], [4.107, 8.416, 20.27], [9.132, 5.509, 17.014], [7.613, 7.41, 23.963], [2.362, 4.823, 22.868], [0.613, 7.411, 23.966], [0.613, 2.159, 23.966], [7.613, 5.937, 22.575], [9.331, -0.683, 20.72], [0.612, 8.661, 22.381], [0.486, 5.895, 14.614], [0.614, 0.688, 22.576], [5.864, 6.265, 24.39], [0.614, 3.411, 22.383], [5.923, 5.898, 19.056], [9.361, 8.704, 24.337], [2.424, -0.683, 20.748], [2.405, 7.287, 20.496], [4.154, 4.606, 18.691], [9.362, 1.012, 24.389], [0.604, 1.764, 18.739], [4.114, 7.41, 23.967], [7.612, 0.687, 22.575], [5.74, 0.56, 19.09], [5.862, 4.823, 22.868], [7.674, 7.113, 18.782], [9.536, 0.163, 17.019], [5.773, 4.582, 20.725], [0.59, 6.98, 18.798], [2.362, 6.263, 24.392], [2.743, 3.557, 15.843], [5.862, -0.426, 22.865], [9.363, 6.263, 24.391], [5.809, -0.683, 20.713], [5.857, 7.321, 20.496], [4.111, 3.409, 22.384], [0.614, 8.34, 20.332], [7.612, 8.66, 22.38], [2.36, 5.865, 19.002], [4.111, 8.66, 22.382], [5.625, 3.229, 16.475], [2.36, 8.705, 24.34], [2.362, -0.426, 22.866], [0.613, 5.938, 22.576], [9.363, -0.425, 22.864], [5.863, 1.014, 24.39], [5.862, 3.455, 24.342], [7.552, -0.547, 18.786], [9.456, 4.561, 20.717], [7.613, 2.159, 23.966], [4.113, 0.687, 22.577], [0.661, 4.462, 18.631], [4.112, 5.936, 22.579], [7.61, 3.41, 22.382], [2.36, 3.454, 24.343], [7.54, 3.205, 20.279], [9.363, 4.824, 22.867], [7.627, 8.468, 20.274], [4.177, 7.445, 15.509], [9.222, 2.057, 20.32], [2.28, 0.584, 19.121], [4.068, 3.239, 20.23], [9.362, 3.453, 24.339], [5.179, 5.027, 14.131], [9.474, 0.49, 19.022], [5.863, 8.705, 24.339], [0.586, 3.183, 20.23], [9.348, 5.865, 19.101], [4.113, 2.159, 23.967], [9.344, 7.309, 20.588], [6.338, 5.947, 16.922], [2.347, 2.075, 20.524], [1.165, 8.744, 15.392], [7.342, 2.083, 18.388], [7.918, 5.802, 14.731], [7.642, 9.928, 16.008], [4.0, 1.809, 18.645], [3.84, 1.732, 16.299], [6.231, 9.513, 14.488], [4.275, 5.201, 16.015], [2.313, 5.994, 16.921], [2.988, 8.536, 16.559], [3.762, -0.066, 14.94], [5.843, 0.71, 16.966], [4.103, 7.12, 18.603], [0.708, 4.466, 16.204], [7.832, 1.702, 15.748], [9.887, 7.501, 14.361], [0.441, 0.343, 15.437], [6.875, 4.922, 13.002], [2.161, 0.356, 16.976], [0.637, -0.753, 18.928]]}, "run_times": ["melt and quench of 2 cells with the learned potential PET-MAD, 64 runs (167 atoms): 2,707 to 6,148 s each on 4 vCPUs (AMD EPYC, Intel Xeon).", "r²SCAN relaxation in VASP, 127 runs (167 atoms): 1,610 to 22,745 s each on 16 vCPUs (AMD EPYC, Intel Xeon).", "HSE06 single point in VASP, 4 runs (167 atoms): 1,684 to 2,945 s each on 16 vCPUs (AMD EPYC, Intel Xeon).", "r²SCAN relaxation in VASP, with no result as it passed its time limit: 24,004 s on 16 vCPUs (Intel Xeon)."]}